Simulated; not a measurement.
{"formula": "Y6NiSe5", "space_group": "C2/m", "property": "electric field gradients and quadrupole couplings", "method": {"name": "r²SCAN", "program": "our DFT code", "known_error": "In our tests on 74 crystals, 83 quadrupole couplings of various elements lay typically 10% from the measured ones, and within 25% four times in five, though small ones can be far off."}, "notes": ["The gradients are for atoms at rest. Vzz is the tensor's principal value of largest size. A coupling is the size of eQVzz/h, for the isotope's tabulated quadrupole moment Q (Stone, IAEA, INDC(NDS)-0833, 2021). A site's number counts its element's sites in the structure's order.", "The gradient at Ni is less sure than the known error says. In our repeats of gradients over 0.3 × 10²¹ V/m² that passed our other checks, our DFT code's and VASP's sizes differed by over a quarter at 17 of 48 sites of Ni and 12 of 44 of Ir, against 4% of all others."], "caution": "Some of these results are doubtful; see the notes after them.", "structure": {"cell": {"a": 7.091, "b": 12.255, "c": 7.069, "beta": 109.63}, "sites": [["Y", "4i", 0.2298, 0, 0.7636], ["Y", "8j", 0.2304, 0.154, 0.2324], ["Ni", "2a", 0, 0, 0], ["Se", "2d", 0, 0.5, 0.5], ["Se", "4g", 0, 0.3344, 0], ["Se", "4h", 0, 0.1767, 0.5]], "relaxed_in": "r²SCAN", "starting_structure": "a calculated one from the Alexandria database"}, "values": {"sites": {"Y1": {"Vzz_1e21_V_per_m2": -4.73, "asymmetry": 0.05}, "Y2": {"Vzz_1e21_V_per_m2": -4.31, "asymmetry": 0.01}, "Ni": {"Vzz_1e21_V_per_m2": -1.66, "asymmetry": 0.82, "Vzz_axis": "towards a neighbouring Y", "isotope": "61Ni", "quadrupole_coupling_size_MHz": 6.5, "highest_NQR_line_MHz": 3.6}, "Se1": {"Vzz_1e21_V_per_m2": 6.05, "asymmetry": 0.02}, "Se2": {"Vzz_1e21_V_per_m2": 0.29, "asymmetry": 0.73}, "Se3": {"Vzz_1e21_V_per_m2": -3.39, "asymmetry": 0.01}}}, "ground_state": {"method": "r²SCAN", "program": "our DFT code", "energy_above_hull_meV_per_atom": 0, "magnetic_order": "none"}, "notes_on_the_results": {"notes": ["At Ni, a coarser mesh of k-points changes the gradient by 11%.", "By Löwdin's projections, Ni's d orbitals hold 8.77 electrons, and dxy + dx²−y² − (dxz + dyz)/2 − dz² is +0.01, with z along the axis of Vzz. These counts move charge from anions to cations, so they compare only between sites with like neighbours, and to about 0.03 electron. A positive imbalance makes Vzz more positive, but uneven p orbitals, which aren't counted, often outweigh it.", "At Y1, Y2, Se1, Se2 and Se3, a coarser mesh of k-points may change the gradient by up to a quarter, or by 0.04 × 10²¹ V/m² where it is small.", "Where the asymmetry is near 1, Vzz's sign and axis say little."]}, "run_times": {"this_property": ["Our DFT code, r²SCAN single point with electric field gradients, 2 runs (12 atoms): 21 s (288 k-points) and 34 s (9×9×9 k-mesh) on 16 vCPUs (AMD EPYC).", "Our DFT code, r²SCAN single point (12 atoms, 288 k-points): 20 s on 16 vCPUs (AMD EPYC).", "Together these used 20 vCPU-minutes."]}}